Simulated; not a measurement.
{"formula": "TlYI4", "space_group": "C2/m", "property": "electric field gradients and quadrupole couplings", "method": {"name": "r²SCAN+rVV10", "program": "dft", "known_error": "In our tests on 74 crystals, 83 quadrupole couplings of various elements lay typically 10% from the measured ones, and within 25% four times in five, though small ones can be far off."}, "notes": ["The gradients are for atoms at rest. Vzz is the tensor's principal value of largest size. A coupling is the size of eQVzz/h, for the isotope's tabulated quadrupole moment Q (Stone, IAEA, INDC(NDS)-0833, 2021). A site's number counts its element's sites in the structure's order.", "Spin–orbit coupling is left out, which can move the gradients at and beside Tl and I. In our tests it moved some heavy elements' by next to nothing, and Bi's in Bi₂Se₃ by over half.", "We haven't compared a gradient at Tl with measurement, so the known error doesn't cover it.", "The remaining notes are on the crystal's structure and ground state.", "The gap of a halide in r²SCAN+rVV10 is typically 25 to 35% too narrow, by our tests.", "With spin–orbit coupling a gap in r²SCAN+rVV10 is usually too narrow, so it needn't be nearer the real one than the gap without."], "caution": "Some of these results are doubtful; see the notes after them.", "values": {"sites": {"Tl": {"Vzz_1e21_V_per_m2": -7.42, "asymmetry": 0.88}, "Y": {"Vzz_1e21_V_per_m2": -5.4, "asymmetry": 0.24}, "I1": {"Vzz_1e21_V_per_m2": -13.6, "asymmetry": 0.44, "Vzz_axis": "at 85° to its shortest bond (to Y)", "isotope": "127I", "quadrupole_coupling_size_MHz": 226, "highest_NQR_line_MHz": 65.5}, "I2": {"Vzz_1e21_V_per_m2": -8.81, "asymmetry": 0.89, "Vzz_axis": "along b", "isotope": "127I", "quadrupole_coupling_size_MHz": 147, "highest_NQR_line_MHz": 39.4}}}, "structure": {"cell": {"a": 13.949, "b": 4.427, "c": 8.564, "beta": 103.54}, "sites": [["Tl", "2a", 0, 0, 0], ["Y", "2d", 0, 0.5, 0.5], ["I", "4i", 0.1259, 0, 0.4002], ["I", "4i", 0.3652, 0, 0.1732]], "relaxed_in": "r²SCAN+rVV10", "starting_structure": "a calculated one from the Alexandria database"}, "ground_state": {"method": "r²SCAN+rVV10", "program": "dft", "energy_above_hull_meV_per_atom": 43, "magnetic_order": "none"}, "notes_on_the_results": {"notes": ["By Löwdin's projections, I1's p orbital along the axis of Vzz holds 1.80 electrons, and the two across it 1.74 each on average; I2's p orbital along the axis of Vzz holds 1.80 electrons, and the two across it 1.76 each on average. These counts move charge from anions to cations, so they compare only between sites with like neighbours, and to about 0.03 electron. In our tests an imbalance of under 0.2 electron followed the gradient poorly.", "Where the asymmetry is near 1, Vzz's sign and axis say little."]}, "run_times": {"this_property": ["r²SCAN+rVV10 single point with electric field gradients (6 atoms, 200 k-points): 33 s on 4 vCPUs (Intel Xeon).", "r²SCAN+rVV10 single point (6 atoms, 200 k-points): 31 s on 4 vCPUs (Intel Xeon).", "Together these used 4.3 vCPU-minutes."]}}